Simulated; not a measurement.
{"formula": "TlMnTiS3", "space_group": "Cmcm", "property": "plasma frequency and Fermi velocity", "method": {"name": "r²SCAN", "program": "The DFT code and BoltzTraP2 26.3.1", "known_error": "In our tests on 28 metals, its plasma frequencies missed the measured ones by 13% in the median and were mostly too high, most of all in the magnets Fe and FeSn, at 1.7 and 2.6 times the measured."}, "notes": ["BoltzTraP2 interpolated the bands from 528 irreducible k-points. The sums over the Fermi surface are at 300 K, without spin–orbit coupling. The plasma frequency is Drude's, unscreened. All electrons are taken to have one mean free path λ, which isn't calculated. Correlations that make electrons heavier are left out.", "These are the figures of the magnetic order that is given, and can change much with that order.", "The remaining notes are on the crystal's structure and ground state.", "Without a U, r²SCAN can turn an insulating sulfide or selenide with moments into a metal, as r²SCAN did GaV₄S₈ in our tests, though most such metals had no gap in HSE06 either.", "r²SCAN can give a metal moments that are too large, or that the real one lacks, and can choose the wrong order."], "values": {"plasma_frequency_eV": 1.73, "rms_fermi_velocity_1e5_m_per_s": 2.97, "resistivity_times_mean_free_path_1e-16_ohm_m2": 51.6, "lowest_plasma_frequency_eV": 0.27, "highest_plasma_frequency_eV": 2.62, "resistivity_times_mean_free_path_along_best_axis_1e-16_ohm_m2": 23.5, "resistivity_times_mean_free_path_along_worst_axis_1e-16_ohm_m2": null}, "structure": {"cell": {"a": 3.656, "b": 14.093, "c": 9.789}, "sites": [["Tl", "4c", 0, 0.2653, 0.25], ["Mn", "4c", 0, 0.555, 0.25], ["Ti", "4a", 0, 0, 0], ["S", "4c", 0, 0.9485, 0.25], ["S", "8f", 0, 0.38, 0.5336]], "relaxed_in": "r²SCAN", "starting_structure": "a calculated one from the Alexandria database"}, "ground_state": {"method": "r²SCAN", "program": "dft", "energy_above_hull_meV_per_atom": 59, "magnetic_order": "antiferromagnetic"}, "notes_on_the_results": {"notes": ["The plasma frequency is 2.62 eV along c, 1.43 along a and 0.27 along b, with a root mean square of 1.73. On their own k-mesh, these sums have 0.27 states per eV and atom at the Fermi level.", "The resistivity times λ is 23.5 × 10⁻¹⁶ Ω m² along c, 66.6 along a and 1600 along b, with a harmonic mean of 51.6. A product of over 999 isn't given as a value, since it is only rough, and the k-mesh's noise can make it far too low."]}, "run_times": {"this_property": ["r²SCAN single point with band energies, 8 runs (24 atoms, 216 k-points, spin-polarised): from 1.8 min (bands at 204 k-points) to 2.7 min (bands at 320 k-points) on 16 vCPUs (Intel Xeon), summing to 17 min.", "BoltzTraP2, band interpolation and Boltzmann transport, 4 runs (24 atoms, 14 bands): from 2 s (40 irreducible k-points) to 4 s (528 irreducible k-points) on 4 vCPUs (Intel Xeon), summing to 10 s.", "Together these used 4.7 vCPU-hours."]}}